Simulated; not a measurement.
{"material": "amorphous Ta₇₂Mg₂₈ oxide", "family": "amorphous high-κ oxides", "design": {"base": "Ta", "second": "Mg", "second_percent": 28, "third": null, "third_percent": 0, "fourth": null, "fourth_percent": 0, "nitrogen": 0}, "nominal_atomic_percent": {"Mg": 9.09, "O": 67.53, "Ta": 23.38}, "method": "The learned potential PET-MAD-S 1.6 cooled 6 melts of about 103 atoms (starting temperature 3800 to 4500 K) at 84 to 98 K/ps, with its pressure corrected to DFT's, to 45% of their starting temperature, and then to 300 K in a few ps. r²SCAN+rVV10 then relaxed each glass's atoms and volume at 0 K. Springs kept the hot anions from pairing. So fast a quench leaves more disorder than a real glass has, and the composition may really crystallise or unmix. VASP then calculated the cells in r²SCAN+rVV10 at one k-point, without spin. A cell counts as relaxed if no force is over 0.15 eV/Å. A learned potential proposes how the ions follow a strain or a field, and directions in which it slides are pinned. That can leave one cell's modulus a fifth too high. The moduli are Voigt's averages, an upper bound. Neighbours are counted within 1.32 times the cation's usual distance to its three nearest anions, and their means are over the cations. The mean bond length averages each kind of bond's median. The formation energy is from the elements' crystals and molecules, whose runs had their own cutoff and k-meshes, with no correction. The electrons' responses are plain r²SCAN's. The spectrum is of independent electrons on a finer mesh, with the empty bands raised by HSE06's shift. Tauc's line is fitted where α is 30,000 to 200,000 per cm, and no gap is given where it ends well below the cells' lowest transitions. The index is at 633 nm, from ε∞ in a finite field, with that spectrum's dispersion.", "check_against_measurements": {"summary": "Against measurements on dense films and bulk glasses of oxides and oxynitrides, this method's mean error, and its root-mean-square error in a change, were: density 1% low and 5% (45 cases); Young's modulus 18% low and 21% (29 cases); index 1% high and 3% (34 cases); dielectric constant κ 3% low and 37% (76 cases); Tauc gap 13% low and 23% (31 cases, and 1 with no value). Over amorphous materials of all sorts, they were 1% high and 2% for 50 bond lengths, and 1% high and 13% for 53 coordination numbers. No formation energy or thermal conductivity was compared.", "properties": {"density": {"bar": "met", "least_change_taken_as_resolved": "12%"}, "Young's modulus": {"bar": "missed, with an error in a change of 21% (23% among films), against a bar of 11% and 64% for predicting no change", "least_change_taken_as_resolved": "26%"}, "refractive index": {"bar": "missed, with an error in a change of 4.1% among films, against a bar of 3.5% and 19% for predicting no change", "least_change_taken_as_resolved": "7%"}, "dielectric constant κ": {"bar": "missed, with an error in a change of 37% (45% among films), against a bar of 15% and 90% for predicting no change", "least_change_taken_as_resolved": "57%"}, "Tauc gap": {"bar": "missed, with an error in a change of 23%, against a bar of 9% and 39% for predicting no change", "least_change_taken_as_resolved": "26%"}, "mean bond length": {"bar": "missed, with an error in a change of 2.7% among films, against a bar of 2% and 22% for predicting no change", "least_change_taken_as_resolved": "4%"}, "mean coordination number": {"bar": "missed, with an error in a change of 13% (15% among films), against a bar of 10% and 69% for predicting no change", "least_change_taken_as_resolved": "17%"}}}, "density_g_per_cm3": {"mean": 7.118, "standard_error": 0.063, "cells": 6}, "youngs_modulus_gpa": {"mean": 104.929, "standard_error": 6.783, "cells": 6}, "refractive_index": {"mean": 2.052, "standard_error": 0.017, "cells": 4}, "static_dielectric_constant": {"mean": 17.433, "standard_error": 1.127, "cells": 4}, "tauc_gap_ev": {"mean": 4.683, "standard_error": 0.047, "cells": 4}, "mean_coordination": {"mean": 5.64, "standard_error": 0.058, "cells": 6}, "mean_bond_length_angstrom": {"mean": 1.993, "standard_error": 0.006, "cells": 6}, "formation_energy_ev_per_atom": {"mean": -3.035, "standard_error": 0.004, "cells": 6}, "reuss_lower_bound_on_youngs_modulus_gpa": 88.999, "neighbours": {"Mg": {"O": {"number": 5.196, "median_distance_angstrom": 2.05}}, "O": {"Mg": {"number": 0.7, "median_distance_angstrom": 2.05}, "Ta": {"number": 2.012, "median_distance_angstrom": 1.974}}, "Ta": {"O": {"number": 5.812, "median_distance_angstrom": 1.974}}}, "spectrum": {"note": "Near and below the gap it includes the defect states that so fast a quench leaves.", "photon_energy_ev": [3.7, 4.2, 4.7, 5.2, 5.7, 6.2, 6.7, 7.2, 7.7], "epsilon_2": [0.0, 0.0, 0.055, 0.595, 2.048, 3.872, 4.789, 5.141, 4.875]}, "notes_on_the_results": {"remarks": ["HSE06's highest filled and lowest empty levels at Γ, which may be a defect's, lie 4.90, 4.63, 4.27, 4.59 eV apart in the cells. It puts the six levels on each side of the gap 1.07 eV further apart, on average, than r²SCAN does.", "Tauc's line is fitted to the cells' mean r²SCAN spectrum of independent electrons, raised by that much, where α is 30,000 to 200,000 cm⁻¹. α first reaches 10,000 cm⁻¹ at 4.85 eV and 100,000 cm⁻¹ at 5.35 eV.", "The cells' own indices are 2.031, 2.017, 2.093, 2.064, and those cells' mean density is 7.160 g/cm³."]}, "run_times": ["melt and quench on the learned potential PET-MAD-S 1.6 (with VASP's single points, to correct its pressure), 6 runs (102 to 104 atoms): 7,402 to 7,946 s each on 4 vCPUs (AMD EPYC).", "r²SCAN+rVV10 relaxation in VASP, 6 runs (102 to 104 atoms): 411 to 903 s each on 16 vCPUs (AMD EPYC, Intel Xeon).", "r²SCAN response to a field in VASP, 4 runs (102 to 104 atoms): 1,175 to 3,326 s each on 16 vCPUs (AMD EPYC, Intel Xeon).", "r²SCAN+rVV10 force constants in VASP, 4 runs (102 to 104 atoms): 672 to 995 s each on 16 vCPUs (AMD EPYC).", "r²SCAN+rVV10 elastic constants in VASP, 6 runs (102 to 104 atoms): 955 to 1,471 s each on 16 vCPUs (AMD EPYC, Intel Xeon).", "HSE06 levels in VASP, 4 runs (102 to 104 atoms): 245 to 335 s each on 16 vCPUs (AMD EPYC).", "r²SCAN optical spectrum in VASP, 4 runs (102 to 104 atoms): 562 to 1,541 s each on 16 vCPUs (AMD EPYC, Intel Xeon)."]}